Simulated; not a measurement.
{"formula": "NiRhSi", "space_group": "P4/nmm", "property": "relaxed structure and formation energy", "method": {"name": "r²SCAN", "program": "dft", "known_error": "On alloys and other crystals with few anions or none in our tests, it missed measured formation enthalpies by 0.05 eV per atom and volumes by 1.5% on average. Its competing phases and elements may have used one too. Put on one zero, their energies agreed within 0.13 meV per atom in nine of ten, but about one magnetic run in fifty ended in another state."}, "notes": ["A learned potential took the relaxation's first steps, and DFT finished it. No distortion of lower symmetry was looked for, except any that an order of spins or orbitals brings, so the crystal may be unstable against one.", "The hull is built from a list of measured and predicted phases of these elements, in the same method. Most of those were relaxed by a learned potential and then loosely by DFT, which in a few left the potential's cell as it was.", "In our tests the cohesive energies of 22 transition metals missed by 0.4 eV per atom on average, and a compound carries its elements' errors in proportion.", "The states at the Fermi level are averaged over about 0.1 eV.", "The formation energy is relative to ferromagnetic fcc Ni, fcc Rh and diamond Si."], "values": {"formation_energy_eV_per_atom": -0.685, "energy_above_hull_meV_per_atom": 37, "cohesive_energy_eV_per_atom": 5.61, "band_gap_eV": 0.0, "states_at_fermi_level_per_eV_per_atom": 0.65, "unenhanced_sommerfeld_coefficient_mJ_per_K2_per_mol_of_atoms": 1.54, "density_g_per_cm3": 8.71, "volume_Å3_per_atom": 12.06, "magnetic_order": "none", "dimensions_of_bonding": 3, "is_polar": false, "nearest_neighbours_Å": {"Ni–Si": 2.31, "Rh–Si": 2.35}, "neighbours": {"Ni": "4 Si at 2.31 Å, 4 Ni at 2.45 Å and 4 Rh at 2.77 Å [cuboctahedron]", "Rh": "5 Si (1 at 2.35 and 4 at 2.52 Å), 4 Ni at 2.77 Å and 4 Rh at 3.00 Å", "Si": "4 Ni at 2.31 Å and 5 Rh (1 at 2.35 and 4 at 2.52 Å)"}, "shortest_distances_of_other_pairs_Å": {"Si–Si": 3.46}, "lowest_mixture_of_other_formulas": [{"formula": "Ni3RhSi2", "space_group": "Pmc2_1", "share_of_atoms": 0.5, "formation_energy_eV_per_atom": -0.628, "structure_is_from": "Alexandria"}, {"formula": "Rh3Si2", "space_group": "P-3m1", "share_of_atoms": 0.417, "formation_energy_eV_per_atom": -0.858, "structure_is_from": "the Materials Project"}, {"formula": "Ni", "share_of_atoms": 0.083}], "energy_above_that_mixture_meV_per_atom": -13}, "structure": {"origin_choice": 2, "cell": {"a": 3.46, "c": 6.046}, "sites": [["Ni", "2a", 0.75, 0.25, 0], ["Rh", "2c", 0.25, 0.25, 0.3571], ["Si", "2c", 0.25, 0.25, 0.7457]], "relaxed_in": "r²SCAN", "before_relaxation": {"source": "a calculated one, made by putting other elements into a structure from the Materials Project or the Crystallography Open Database and relaxing it with the learned potential PET-OMat", "space_group": "P4/nmm", "origin_choice": 2, "cell": {"a": 3.507, "c": 6.044}, "sites": [["Ni", "2a", 0.75, 0.25, 0], ["Rh", "2c", 0.25, 0.25, 0.3596], ["Si", "2c", 0.25, 0.25, 0.7484]]}}, "notes_on_the_results": {"notes": ["The crystal lies 37 meV per atom above another structure of this formula, one built by analogy with a form of ScNiSi, in space group Pnma. That structure has a formation energy of −0.722 eV per atom and 11.9 Å³ per atom, and is listed with 12 atoms in its primitive cell. On its own mesh of k-points, that structure's gap is zero in r²SCAN.", "The relaxed crystal is itself among the listed phases, one from OQMD.", "No lower state came from starting with parallel or opposed spins."]}, "run_times": {"relaxation_and_ground_state": ["The learned potential PET-OMat, first guess at the structure, which DFT may not use (6 atoms): 7 s on 4 vCPUs (AMD EPYC).", "r²SCAN single point, 12 runs: from 8 s (6 atoms, 392 k-points, light settings) to 27 s (12 atoms, 196 k-points, spin-polarised, light settings) on 4 vCPUs (AMD EPYC), summing to 2.9 min.", "r²SCAN relaxation (6 atoms, 486 k-points, 6 steps): 16 s on 4 vCPUs (AMD EPYC).", "r²SCAN single point with band energies (6 atoms, 576 k-points, bands at 269 k-points): 17 s on 4 vCPUs (AMD EPYC).", "Together these used 14 vCPU-minutes."]}}